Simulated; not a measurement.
{"formula": "Cs2TiOF4", "space_group": "Cmcm", "property": "lattice thermal conductivity", "of": {"temperature_K": 300}, "method": {"name": "the phonons' Boltzmann equation with three-phonon, four-phonon and isotope scattering, and wave-like tunnelling between branches, on forces from r²SCAN", "program": "The DFT code, phono3py 4.13 and FourPhonon 1.3, with our own scripts for the force constants", "known_error": "In our tests near 300 K, some in PBEsol, crystals that were too anharmonic for this method or had imaginary modes came out at 0.3 to 4 times the measured value."}, "notes": ["The crystal is taken as perfectly ordered, and any mixing of its elements on one kind of site, as in a solid solution, would usually lower the conductivity, and greatly if their masses differ widely.", "An element's sites are numbered in the order in which the structure lists them.", "Wavevectors q are in the reciprocal axes of the conventional cell. After ≡ comes the shortest equivalent one.", "The remaining notes are on the crystal's structure and ground state.", "In a wide-gap oxide of Ti, V, Nb, Ta, Mo or W, the gap in r²SCAN is typically 0 to 15% below the measured edge of absorption, by our tests."], "caution": "Some of these results are doubtful; see the notes after them.", "structure": {"cell": {"a": 6.348, "b": 15.018, "c": 7.025}, "sites": [["Cs", "4c", 0, 0.0482, 0.25], ["Cs", "4c", 0, 0.7377, 0.25], ["Ti", "4c", 0, 0.3648, 0.25], ["O", "4c", 0, 0.2537, 0.25], ["F", "16h", 0.2084, 0.3944, 0.0648]], "relaxed_in": "r²SCAN", "starting_structure": "a calculated one from the Open Quantum Materials Database"}, "values": {"conductivity_W_per_m_K": null}, "ground_state": {"method": "r²SCAN", "program": "dft", "energy_above_hull_meV_per_atom": 18, "magnetic_order": "none"}, "notes_on_the_results": {"notes": ["The conductivity isn't settled, since the calculation gives its phonons a mean width of 33.0% of their frequencies, counting none as over 100%, which is too wide for the method, whose limit is 8%. That width may be the method's error, since the crystal has stiff bonds, with phonons up to 969 cm⁻¹, and where such bonds swing, as in a molecular ion, this method can overstate four-phonon scattering. Without four-phonon scattering, whose calculated rates are unsure once they are so high, the mean width would be 6.6%. The fitted force constants give no imaginary phonon.", "The solution itself came to 0.42 W/(m K), as a mean over directions. That and the figures below may be far off, and count as no values. In our tests, crystals that were too anharmonic mostly came out at 0.4 to 0.9 times their measured conductivities, but CuI at 4 times. The force constants were fitted to the forces in 86 randomly displaced supercells, with Born charges found by perturbation theory with r²SCAN.", "By direction, the solution came to 0.47 W/(m K) along a, 0.37 along b and 0.43 along c.", "The heat capacity is 1.71 MJ/(m³ K). In displacements as large as classical thermal motion's, the cubic forces are 21% of the harmonic ones. The strongest bonds set that figure, which says little of a loosely held atom. Over all the modes, most of which carry little heat, the phonons' widths are on average 33.0% of their frequencies, and would be 6.6% without four-phonon scattering. Four-phonon collisions make 41% of the scattering of those that carry the heat.", "Half of the heat is carried by phonons below 26 cm⁻¹, and nine tenths below 314, in a spectrum that reaches 969 and whose widest gap runs from 628 to 933. Half is carried by free paths of over 3.4 nm, in modes that hold 0.60% of the heat capacity. Half is carried by phonons that are faster than 1.6 km/s, and half by those that live longer than 2.1 ps. These medians follow whichever modes still carry the heat, so more scattering can raise them.", "By frequency, in steps of 100 cm⁻¹ from zero, the shares of the heat are 77, 3, 7, 5, 1 and 6%, with 1% above 600. By branch, counted from the lowest at each wavevector, the first 6 carry 18, 25, 25, 1, 0 and 0%, and the other 42 together 30%.", "These are the 8 modes with the largest shares of the heat on this mesh of 486 wavevectors, each with its number of equivalent wavevectors, its frequency, speed and lifetime, and their joint share: branch 3 at q = (1/9, 0, 0), ×2, 20 cm⁻¹, 3.4 km/s, 10 ps, 6.2%; branch 3 at q = (0, 0, 1/9), ×2, 17 cm⁻¹, 3.2 km/s, 9.4 ps, 4.5%; branch 3 at q = (0, 1/3, 0), ×2, 20 cm⁻¹, 2.6 km/s, 6.8 ps, 3.3%; branch 2 at q = (1/9, 0, 1/9), ×4, 14 cm⁻¹, 1.7 km/s, 12 ps, 3.3%; branch 3 at q = (1/9, 0, 1/9), ×4, 26 cm⁻¹, 3.1 km/s, 3.2 ps, 2.9%; branch 2 at q = (1/9, 1/3, 0), ×4, 15 cm⁻¹, 1.6 km/s, 9.8 ps, 2.6%; branch 1 at q = (1/9, 1/3, 1/9), ×8, 17 cm⁻¹, 1.5 km/s, 4.6 ps, 2.0%; branch 2 at q = (1/9, 1/3, 1/9), ×8, 18 cm⁻¹, 1.6 km/s, 4.2 ps, 2.0%. The modes nearest Γ also stand for the longer waves that the mesh misses, so their shares, and those of the lowest frequencies, depend on the mesh. The four-phonon rates are sampled at random, so the lifetime and share of a mode that is scattered mostly that way can be far off.", "It would be 67% higher without four-phonon scattering, the same with one isotope of each element, and the same by relaxation times. Tunnelling between modes gives 62% of it, or 0.26 W/(m K), which is left out of the shares of the heat above. Our own correction for the longest sound waves, which phono3py's mesh samples poorly, gives 6% of the conductivity. In grains of 100 nm, whose walls scatter every phonon, it is 0.41 W/(m K), or 98% as much. That includes 0.26 W/(m K) of tunnelling, which was calculated again with the walls' scattering added to the modes' widths. Of the heat in those grains, tunnelling aside, half is carried below 28 cm⁻¹ and nine tenths below 316, and the lowest three branches carry 65%. With tunnelling, the conductivity within such a grain is 0.45 W/(m K) along a, 0.36 along b and 0.41 along c. Tunnelling isn't calculated again for the mean values without four-phonon scattering and with one isotope of each element, but is held at 0.26 W/(m K).", "By the fitted force constants, the lowest optical mode at Γ is 43 cm⁻¹, moving the atoms mostly along c, with 78% of its kinetic energy on Cs (77% on Cs2) and 17% on F; and the lowest mode of the waves that double the cell, at the zone-boundary point q = (1, 0, 0) ≡ (0, 1, 0), is 25 cm⁻¹, with 57% of its kinetic energy on F, 24% on O and 19% on Cs (19% on Cs2). Under 40 cm⁻¹ the fit can be off by tens of cm⁻¹, and can hide a weak instability. A mode can be low because its atoms are heavy, so these shares needn't show which atom is held most loosely.", "At 300 K its phonons are strongly damped. Heat then also shifts their frequencies, which is left out, and can change the value by a third or more. The widths and the four-phonon share may be too high, and the conductivity too low, since the crystal has stiff bonds, with phonons up to 969 cm⁻¹, and where such bonds swing, as in a molecular ion, this method can overstate four-phonon scattering.", "A separate calculation of its harmonic spectrum, by frozen waves, found no imaginary mode at its own wavevectors."]}, "run_times": {"this_property": ["Drawing of randomly displaced supercells: 1 s on 4 vCPUs (AMD EPYC).", "r²SCAN single point, 82 runs: from 6 s to 35 s (both of those: 64 atoms, 4 k-points) on 16 vCPUs, summing to 19 min.", "r²SCAN single point, 8 runs (48 atoms, 4 k-points): 18 to 24 s each on 4 vCPUs (Intel Xeon), summing to 2.7 min.", "r²SCAN DFPT permittivity and Born charges with their ground state (16 atoms, 36 k-points, further k-points of its own for the field's response): 11 s on 16 vCPUs (AMD EPYC).", "phono3py and FourPhonon, phonon Boltzmann transport with three-phonon scattering and randomly sampled four-phonon processes, after a fit of force constants to given forces (16 atoms, 486 three-phonon q-points): 4.6 min on 16 vCPUs (Intel Xeon).", "Together these used 6.5 vCPU-hours."]}}